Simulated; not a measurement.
{"material": "amorphous Si₇₁B₂₂H₇ at 2.265 g/cm³", "family": "covalent amorphous films", "design": {"base": "Si", "second": "B", "second_percent": 22, "third": "H", "third_percent": 7, "fourth": null, "fourth_percent": 0, "packing": 98}, "nominal_atomic_percent": {"B": 22.0, "H": 7.0, "Si": 71.0}, "method": "One cell of this glass, which learned potentials quenched from the melt and DFT then relaxed. One cell's values scatter about the glass's. Springs hindered gas molecules from forming while it was hot, and where there is Si they also hinder any O from bonding to C or H. The density is an input. So fast a quench leaves far more dangling bonds than a real film has, and the composition may really crystallise or unmix. VASP then calculated the cells in r²SCAN+rVV10 at one k-point, without spin. A cell counts as relaxed if no force is over 0.15 eV/Å. A learned potential proposes how the ions follow a strain or a field, and directions in which it slides are pinned. That can leave one cell's modulus a fifth too high. The moduli are Voigt's averages, an upper bound. Neighbours are counted within 0.4 Å of the sum of their covalent radii but not across four-membered rings, and their means are over the atoms other than hydrogen. The mean bond length averages each kind of bond's median, and leaves out bonds to hydrogen. The formation energy is from the elements' crystals and molecules, whose runs had their own cutoff and k-meshes, with no correction. The electrons' responses are plain r²SCAN's. The spectrum is of independent electrons on a finer mesh, with the empty bands raised by HSE06's shift. The index is at 633 nm, from ε∞ in a finite field, with that spectrum's dispersion. A defect's absorption can pull a cell's index below √ε∞.", "check_against_measurements": {"summary": "Against measurements on deposited films, at their measured densities, this method's mean error, and its root-mean-square error in a change, were: Young's modulus 15% high and 31% (9 cases, and 4 with no value); index 31% high and 76% (10 cases, and 7 with no value); dielectric constant κ 4% low and 23% (13 cases, and 1 with no value). Over amorphous materials of all sorts, they were 1% high and 2% for 50 bond lengths, and 1% high and 13% for 53 coordination numbers. The index did no better than predicting no change. No formation energy or thermal conductivity was compared.", "properties": {"Young's modulus": {"bar": "missed, with an error in a change of 31%, against a bar of 22% and 143% for predicting no change", "least_change_taken_as_resolved": "37%"}, "dielectric constant κ": {"bar": "missed, with an error in a change of 23%, against a bar of 15% and 40% for predicting no change", "least_change_taken_as_resolved": "27%"}, "mean bond length": {"bar": "missed, with an error in a change of 2.7% among films, against a bar of 2% and 22% for predicting no change", "least_change_taken_as_resolved": "4%"}, "mean coordination number": {"bar": "missed, with an error in a change of 13% (15% among films), against a bar of 10% and 69% for predicting no change", "least_change_taken_as_resolved": "17%"}}, "failed": {"refractive index": "an error in a change of 76%, against a bar of 3.5% and 18% for predicting no change"}}, "atoms_in_the_cell": {"B": 23, "H": 7, "Si": 73}, "density_g_per_cm3": 2.265, "youngs_modulus_gpa": 126.91, "mean_coordination": 4.333, "mean_bond_length_angstrom": 2.226, "formation_energy_ev_per_atom": 0.305, "pressure_gpa": -2.689, "bulk_modulus_gpa": 76.94, "shear_modulus_gpa": 51.796, "hse06_gap_between_levels_at_gamma_ev": 0.388, "failures": ["It gave no response to a field. Its ε∞ was very uneven or far too large, as a level in the gap can make it, and is left out."], "structure_from_the_learned_potential": {"cubic_cell_side_angstrom": 11.913, "positions_angstrom": {"B": [[10.502, 2.844, 7.871], [7.727, 3.161, 0.144], [6.475, 0.096, 10.303], [9.111, 10.714, 5.379], [7.564, 10.067, 5.972], [3.651, 2.088, 6.582], [0.225, 2.662, 8.63], [6.993, 1.116, 4.002], [4.497, 5.431, 7.294], [9.305, 2.134, 8.846], [10.715, 2.917, 9.615], [4.546, 6.976, 7.936], [0.007, 1.665, 10.122], [8.008, 4.358, 1.329], [9.352, 3.711, 0.502], [3.913, 11.79, 0.524], [0.805, 0.915, 8.731], [5.926, 1.308, 9.164], [0.439, 4.83, 6.244], [2.355, 11.877, 11.719], [9.616, 4.283, 2.098], [10.19, 1.313, 10.144], [11.426, 0.028, 9.537]], "H": [[8.993, 7.372, 1.415], [7.604, 5.457, 1.058], [10.242, 5.29, 2.173], [9.644, 9.651, 4.824], [10.263, 3.793, 7.202], [11.283, 5.342, 6.474], [9.04, 11.605, 4.58]], "Si": [[10.539, 7.426, 3.49], [4.194, 11.691, 4.338], [10.905, 1.181, 1.655], [0.432, 6.728, 1.946], [8.248, 2.548, 4.658], [7.376, 2.712, 8.771], [0.772, 9.94, 3.846], [11.431, 8.045, 8.991], [5.118, 0.735, 7.334], [10.272, 2.8, 3.4], [10.591, 11.256, 6.68], [2.224, 11.022, 5.341], [0.166, 8.057, 5.136], [8.45, 6.709, 4.386], [3.647, 8.739, 11.057], [2.37, 9.502, 7.059], [7.992, 4.58, 3.419], [1.182, 6.193, 9.626], [10.439, 4.481, 10.927], [1.658, 9.992, 11.629], [10.411, 9.768, 3.386], [2.071, 0.901, 6.907], [5.257, 10.628, 11.272], [11.679, 1.515, 6.76], [4.857, 1.635, 1.0], [3.272, 9.099, 3.107], [4.16, 2.282, 9.641], [4.946, 5.34, 11.09], [6.146, 6.605, 6.755], [3.867, 3.384, 11.736], [0.888, 1.383, 0.056], [5.326, 8.744, 8.548], [3.53, 3.699, 7.818], [11.547, 10.041, 10.378], [2.651, 0.425, 9.687], [1.732, 3.42, 0.815], [9.138, 7.373, 8.44], [9.633, 11.138, 1.676], [0.515, 5.362, 11.833], [6.922, 8.707, 4.566], [1.565, 6.249, 5.432], [5.471, 4.545, 5.757], [9.494, 9.937, 11.501], [6.995, 1.112, 0.165], [5.645, 4.503, 3.406], [3.566, 2.097, 4.549], [3.319, 7.421, 6.388], [6.544, 9.872, 2.49], [0.04, 9.312, 7.115], [2.115, 5.65, 3.271], [4.309, 6.332, 2.785], [8.006, 10.797, 9.768], [4.416, 10.846, 2.202], [8.589, 7.826, 0.045], [9.337, 1.736, 11.905], [8.738, 6.073, 10.366], [7.077, 4.358, 10.48], [3.912, 10.727, 8.319], [6.339, 11.717, 5.49], [1.378, 8.887, 1.784], [7.544, 3.721, 6.635], [0.154, 3.263, 4.932], [8.417, 5.975, 6.666], [3.577, 6.769, 9.703], [4.78, 7.187, 0.644], [1.236, 4.309, 8.04], [7.542, 0.077, 2.317], [4.698, 7.848, 4.542], [9.536, 0.131, 8.606], [7.605, 9.268, 7.976], [6.483, 8.788, 0.448], [5.458, 2.184, 3.204], [1.915, 3.3, 3.282]]}}, "structure_relaxed_by_dft": {"cubic_cell_side_angstrom": 11.913, "positions_angstrom": {"B": [[10.529, 2.949, 7.932], [7.708, 3.133, 0.172], [6.499, 0.051, 10.296], [9.175, 10.464, 5.353], [7.544, 9.983, 5.987], [3.814, 2.241, 6.582], [0.248, 2.751, 8.688], [7.142, 1.026, 4.005], [4.476, 5.418, 7.562], [9.325, 2.148, 8.848], [10.727, 2.913, 9.673], [4.415, 7.077, 7.869], [0.05, 1.674, 10.1], [8.057, 4.241, 1.447], [9.415, 3.52, 0.633], [3.938, 11.737, 0.518], [0.816, 0.967, 8.635], [5.955, 1.338, 9.205], [0.464, 4.945, 6.264], [2.384, 11.869, 11.679], [9.685, 4.199, 2.227], [10.237, 1.249, 10.101], [11.462, 0.042, 9.455]], "H": [[9.143, 7.341, 1.413], [7.867, 5.392, 1.102], [10.148, 5.295, 2.342], [9.754, 9.373, 5.088], [10.265, 3.945, 7.333], [11.292, 5.461, 6.442], [9.034, 11.164, 4.335]], "Si": [[10.468, 7.529, 3.449], [4.352, 11.728, 4.324], [10.956, 1.279, 1.592], [0.311, 6.797, 1.914], [8.308, 2.534, 4.666], [7.397, 2.731, 8.838], [0.688, 10.076, 3.767], [11.409, 8.08, 8.876], [5.215, 0.754, 7.342], [10.397, 2.754, 3.509], [10.536, 11.289, 6.607], [2.169, 11.387, 5.13], [0.199, 8.183, 5.057], [8.357, 6.669, 4.294], [3.651, 8.771, 11.004], [2.391, 9.815, 6.838], [7.73, 4.472, 3.415], [1.129, 6.285, 9.619], [10.426, 4.427, 11.028], [1.626, 10.004, 11.597], [10.278, 9.923, 3.457], [2.031, 1.187, 6.816], [5.364, 10.504, 11.261], [11.565, 1.553, 6.81], [4.807, 1.639, 0.978], [3.539, 8.656, 2.473], [4.192, 2.253, 9.705], [4.908, 5.383, 11.095], [5.802, 6.536, 6.491], [3.845, 3.425, 11.767], [0.936, 1.423, 0.015], [5.225, 8.833, 8.784], [3.46, 3.755, 8.033], [11.565, 10.049, 10.293], [2.688, 0.429, 9.652], [1.716, 3.47, 0.812], [9.046, 7.316, 8.412], [9.71, 11.198, 1.56], [0.482, 5.41, 11.837], [6.96, 8.704, 4.492], [1.579, 6.367, 5.425], [5.183, 4.045, 6.155], [9.546, 9.922, 11.453], [6.914, 1.065, 0.164], [5.337, 4.202, 3.75], [3.623, 2.36, 4.543], [3.264, 7.699, 6.295], [6.664, 9.896, 2.475], [0.082, 9.413, 7.036], [2.002, 5.751, 3.252], [4.271, 6.137, 2.835], [8.042, 10.77, 9.765], [4.466, 10.744, 2.198], [8.674, 7.809, 0.064], [9.219, 1.611, 11.816], [8.755, 6.046, 10.399], [7.057, 4.39, 10.525], [3.931, 10.82, 8.246], [6.435, 11.688, 5.535], [1.32, 8.946, 1.781], [7.548, 3.648, 6.673], [0.237, 3.312, 5.039], [8.172, 5.983, 6.579], [3.522, 6.783, 9.677], [4.811, 7.234, 0.767], [1.181, 4.426, 8.085], [7.629, 0.072, 2.25], [4.796, 7.741, 4.5], [9.517, 0.13, 8.556], [7.542, 9.239, 8.024], [6.585, 8.736, 0.51], [5.497, 1.847, 3.192], [1.881, 3.397, 3.28]]}}, "run_times": ["melt and quenches on learned NEPs in LAMMPS, and an anneal on PET-MAD-S 1.6, 6 runs (103 to 104 atoms): 3,428 to 5,211 s each on 4 vCPUs (AMD EPYC).", "r²SCAN+rVV10 relaxation in VASP, 6 runs (103 to 104 atoms): 294 to 758 s each on 16 vCPUs (AMD EPYC, Intel Xeon).", "r²SCAN response to a field in VASP, 3 runs (103 to 104 atoms): 1,566 to 1,818 s each on 16 vCPUs (AMD EPYC).", "r²SCAN+rVV10 force constants in VASP, 3 runs (103 to 104 atoms): 551 to 918 s each on 16 vCPUs (AMD EPYC).", "r²SCAN+rVV10 elastic constants in VASP, 6 runs (103 to 104 atoms): 381 to 1,504 s each on 16 vCPUs (AMD EPYC, Intel Xeon).", "HSE06 levels in VASP, 4 runs (103 to 104 atoms): 56 to 80 s each on 16 vCPUs (AMD EPYC, Intel Xeon).", "r²SCAN optical spectrum in VASP, 4 runs (103 to 104 atoms): 278 to 513 s each on 16 vCPUs (AMD EPYC, Intel Xeon).", "r²SCAN response to a field in VASP, with no result: 49 s on 16 vCPUs (Intel Xeon)."]}